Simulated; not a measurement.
{"formula": "Hf2TaAlB8", "space_group": "P6/mmm", "property": "relaxed structure and formation energy", "method": {"name": "r²SCAN", "program": "dft", "known_error": "On alloys and other crystals with few anions or none in our tests, it missed measured formation enthalpies by 0.05 eV per atom and volumes by 1.5% on average. Its competing phases and elements may have used any of our builds. Put on one zero, their energies agreed within 0.13 meV per atom in nine of ten, but about one magnetic run in fifty ended in another state."}, "notes": ["A learned potential took the relaxation's first steps, and DFT finished it. No distortion of lower symmetry was looked for, except any that an order of spins or orbitals brings, so the crystal may be unstable against one.", "The values with spin–orbit coupling rest on a further run, with no atom moved. All the others leave it out.", "The hull is built from a list of measured and predicted phases of these elements, in the same method. Most of those were relaxed by a learned potential and then loosely by DFT, which in a few left the potential's cell as it was.", "In our tests the cohesive energies of 22 transition metals missed by 0.4 eV per atom on average, and a compound carries its elements' errors in proportion.", "The states at the Fermi level are averaged over about 0.1 eV.", "A label such as B1 counts that element's sites, in the structure's order.", "Our list of phases has no other structure of this formula, so none was compared."], "structure": {"cell": {"a": 3.084, "c": 13.627}, "sites": [["Hf", "2e", 0, 0, 0.2473], ["Ta", "1a", 0, 0, 0], ["Al", "1b", 0, 0, 0.5], ["B", "4h", "1/3", "2/3", 0.1216], ["B", "4h", "1/3", "2/3", 0.382]], "relaxed_in": "r²SCAN", "before_relaxation": {"source": "a calculated one, made by putting other elements into a structure from the Materials Project or the Crystallography Open Database and relaxing it with the learned potential PET-OMat", "space_group": "P6/mmm", "cell": {"a": 3.089, "c": 13.637}, "sites": [["Hf", "2e", 0, 0, 0.2508], ["Ta", "1a", 0, 0, 0], ["Al", "1b", 0, 0, 0.5], ["B", "4h", "1/3", "2/3", 0.123], ["B", "4h", "1/3", "2/3", 0.3827]]}}, "values": {"formation_energy_eV_per_atom": -0.691, "energy_above_hull_meV_per_atom": 58, "cohesive_energy_eV_per_atom": 6.84, "band_gap_eV": 0.0, "states_at_fermi_level_per_eV_per_atom": 0.17, "unenhanced_sommerfeld_coefficient_mJ_per_K2_per_mol_of_atoms": 0.4, "density_g_per_cm3": 9.64, "volume_Å3_per_atom": 9.35, "magnetic_order": "none", "formation_energy_with_spin_orbit_eV_per_atom": -0.69, "band_gap_with_spin_orbit_eV": 0.0, "states_at_fermi_level_with_spin_orbit_per_eV_per_atom": 0.16, "dimensions_of_bonding": 3, "is_polar": false, "nearest_neighbours_Å": {"B–B": 1.78, "Al–B": 2.4, "Ta–B": 2.43, "Hf–B": 2.47}, "neighbours": {"Hf": "12 B (6 at 2.47 and 6 at 2.56 Å), 6 Hf at 3.08 Å and 1 Ta at 3.37 Å", "Ta": "12 B at 2.43 Å, 6 Ta at 3.08 Å and 2 Hf at 3.37 Å", "Al": "12 B at 2.40 Å", "B1": "3 B at 1.78 Å, 3 Ta at 2.43 Å and 3 Hf at 2.47 Å", "B2": "3 B at 1.78 Å, 3 Al at 2.40 Å and 3 Hf at 2.56 Å"}, "shortest_distances_of_other_pairs_Å": {"Al–Al": 3.08, "Hf–Al": 3.44}, "lowest_mixture_of_other_formulas": [{"formula": "HfB2", "space_group": "P6/mmm", "share_of_atoms": 0.5, "formation_energy_eV_per_atom": -1.07, "structure_is_from": "the Materials Project"}, {"formula": "Ta5B12", "space_group": "R-3m", "share_of_atoms": 0.283, "formation_energy_eV_per_atom": -0.711, "structure_is_from": "our own calculations"}, {"formula": "Al23B50", "space_group": "P-1", "share_of_atoms": 0.195, "formation_energy_eV_per_atom": -0.065, "structure_is_from": "the Materials Project"}, {"formula": "Al", "share_of_atoms": 0.022}], "energy_above_that_mixture_meV_per_atom": 58}, "notes_on_the_results": {"notes": ["The formation energy is relative to hcp Hf, bcc Ta, fcc Al and α-rhombohedral B.", "No moments survive from a start with parallel spins."]}, "run_times": {"relaxation_and_ground_state": ["The learned potential PET-MAD, first guess at the structure, which DFT may not use (12 atoms): 10 s on 4 vCPUs (AMD EPYC).", "r²SCAN single point, 4 runs (12 atoms): from 5 s (432 k-points, light settings) to 10 s (432 k-points, spin-polarised, light settings) on 4 vCPUs (AMD EPYC), summing to 34 s.", "r²SCAN relaxation, 2 runs (12 atoms): 8 s (432 k-points, 6 steps) and 11 s (1,024 k-points, 4 steps) on 16 vCPUs (AMD EPYC).", "r²SCAN single point with band energies (12 atoms, 507 k-points, bands at 164 k-points): 7 s on 16 vCPUs (AMD EPYC).", "r²SCAN single point with density of states (12 atoms, 300 k-points, 2,400-point k-mesh for the density of states): 7 s on 16 vCPUs (AMD EPYC).", "r²SCAN+SOC single point with density of states (12 atoms, 300 k-points, 2,400-point k-mesh for the density of states): 17 s on 16 vCPUs (AMD EPYC).", "Together these used 16 vCPU-minutes."]}}